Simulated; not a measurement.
{"formula": "WMoF6", "space_group": "R-3", "property": "surface energy and band edges", "of": {"face": "(0 0 0 1)", "termination": "half a plane of Mo, with 3 F at 1.22 Å beneath it as cut"}, "method": {"name": "r²SCAN+U (U = 3 eV on W and 2.7 eV on Mo) on a slab, with HSE06 for the band edges that are marked so", "program": "dft", "known_error": "Magnets with a gap are untested, and on ten faces of other crystals ionisation energies were on average 0.8 eV too low in r²SCAN and 0.4 eV off in HSE06, and up to 1.7 and 1.1 too low. No slab in those tests had a U."}, "notes": ["The slab was started in the crystal's magnetic order, and no other was tried at the face.", "The band edges are the crystal's own, and leave out the face's states in the gap.", "The moments are sizes, for each element's outermost atoms, however deep those lie. Each is within a sphere whose radius is about 0.4 of its atom's shortest bond, so a change in that bond at the face changes the value by that alone.", "The cut leaves half of one plane on each side, and a face that ends in a whole plane can have very different values.", "The cut breaks 13.0 Mo–F (2.06 Å) bonds per nm², for the two new faces together.", "With a U, the d or f electrons at a face may have several states, and no other was sought.", "The slab is bare and stoichiometric. A learned potential (PET-OMat) chose its cut and starting positions, from which r²SCAN+U relaxed it, with its middle held. A reconstruction may have been missed.", "The remaining notes are on the crystal's structure and ground state.", "The gap in r²SCAN+U may be too narrow, but a U on Mo or W can also open a gap in a crystal that is really a metal.", "The magnetic orders were compared without spin–orbit coupling, which is strong on W, and can change which is lowest.", "r²SCAN+U can choose the wrong magnetic order, or give one to a crystal that really has none."], "caution": "Some of these results are doubtful; see the notes after them.", "structure": {"cell": {"a": 5.159, "c": 14.804}, "sites": [["W", "3a", 0, 0, 0], ["Mo", "3b", 0, 0, 0.5], ["F", "18f", -0.0006, 0.3571, 0.2493]], "relaxed_in": "r²SCAN+U (U = 3 eV on W and 2.7 eV on Mo)", "starting_structure": "a calculated one from the Alexandria database", "slab": {"atoms": 80, "thickness_A": 24.7, "surface_cell": {"a": 5.16, "b": 8.94, "gamma": 90.0}}}, "values": {"surface_energy_J_per_m2": 1.1, "ionisation_energy_eV": 6.61, "electron_affinity_eV": 2.81, "ionisation_energy_hse06_eV": 6.06, "electron_affinity_hse06_eV": 2.86, "gap_at_face_eV": 1.3, "filled_surface_states_above_valence_top_eV": 1.02, "empty_surface_states_below_conduction_bottom_eV": 1.48, "tensile_surface_stress_averaged_over_directions_N_per_m": -0.1, "outer_atoms_move_out_from_slab_middle_A": {"Mo": -1.03}, "moment_within_spheres_of_topmost_atoms_μB": {"Mo": 2.1, "W": {"least": 0.79, "greatest": 1.29}}, "their_moment_within_spheres_in_the_crystal_μB": {"Mo": 1.74, "W": 1.51}}, "ground_state": {"method": "r²SCAN+U", "program": "dft", "energy_above_hull_meV_per_atom": 0, "magnetic_order": "ferrimagnetic"}, "notes_on_the_results": {"notes": ["Relaxing forms new Mo–F bonds of 2.23 Å in place of severed ones.", "It moves Mo atoms by up to 1.1 Å, so the values are of a face that has rearranged, and may no longer end as it was cut.", "The values leave out spin–orbit coupling, which takes the crystal's gap from 3.81 to 3.63 eV, and can move both band edges."]}, "run_times": {"this_property": ["The learned potential PET-OMat, first guess at the structure, which DFT may not use (8 atoms): 9 s on 4 vCPUs (AMD EPYC).", "The learned potential PET-OMat, screening and relaxations of candidate slabs, 3 runs (at most 96 atoms): from 1.8 min (1 face) to 13 min (14 faces) on 16 vCPUs (AMD EPYC), summing to 17 min.", "r²SCAN+U single point, 14 runs (spin-polarised): from 7 s (16 atoms, 60 k-points) to 1.9 min (80 atoms, 8 k-points, cell with vacuum) on 16 vCPUs (AMD EPYC), summing to 11 min.", "r²SCAN+U single point, 2 runs (8 atoms, spin-polarised): 14 s (108 k-points) and 17 s (112 k-points) on 4 vCPUs (AMD EPYC).", "r²SCAN+U relaxation in a fixed cell, 8 runs (spin-polarised, cell with vacuum): from 58 s (24 atoms, 12 k-points, 10 steps) to 2.8 min (80 atoms, 6 k-points, 7 steps) on 16 vCPUs, summing to 15 min.", "r²SCAN+U single point with band energies, 4 runs (spin-polarised, cell with vacuum): from 85 s (48 atoms, 12 k-points, bands at 29 k-points) to 4.1 min (80 atoms, 8 k-points, bands at 22 k-points) on 16 vCPUs (AMD EPYC), summing to 11 min.", "r²SCAN+U single point with band energies (8 atoms, 4×4×4 k-mesh, bands at 1 k-point, spin-polarised): 9 s on 4 vCPUs (AMD EPYC).", "HSE06 single point with band energies (8 atoms, 4×4×4 k-mesh, bands at 2 k-points, spin-polarised): 18 s on 16 vCPUs (AMD EPYC).", "PBEsol+U single point (8 atoms, 25 k-points, spin-polarised): 4 s on 4 vCPUs (AMD EPYC).", "HSE06 single point (8 atoms, 4×4×4 k-mesh, spin-polarised): 25 s on 16 vCPUs (AMD EPYC).", "HSE06 single point, 3 runs (spin-polarised, cell with vacuum): from 86 s (24 atoms, 9 k-points) to 4.5 min (48 atoms, 6 k-points) on 16 vCPUs (AMD EPYC), summing to 9.5 min.", "Together these used 17 vCPU-hours.", "These runs were for 4 cuts of its faces together."]}}